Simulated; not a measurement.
{"formula": "NbB2", "space_group": "P6/mmm", "property": "orbital make-up of the electronic states", "method": {"name": "r²SCAN, with Löwdin's projections of the states", "program": "our DFT code", "known_error": "In our tests on 61 crystals, our DFT code and VASP agreed within 0.05 eV on a centre and 1 point on a share nine times in ten, but another choice of orbitals often changes a share by 10 to 60% of itself, and typically moves a centre by 0.1 eV, or by 0.3 for an early metal's d and 0.7 for a metal's p."}, "notes": ["Our DFT code projects the states on free atoms' orbitals, made orthogonal by Löwdin's method, and our own script averages over energy, so counts and shares are approximate.", "A shell's centre is the mean energy of the middle 80% of its filled states, over all its element's atoms, and its marks are the means around their 10% and 90% points. Its count includes its share of the bonds, so a formally empty shell has one too.", "Energies are from the Fermi level, and states are counted down to −17 eV. A shell may have gaps between its marks, so its centre is a mean and needn't be a level. Weight in a distant band can pull a mark far out, and the centre too.", "Densities of states are of both spins, and are converged to about 5%, except beside narrow peaks and in dips. Those at the Fermi level are averaged over about 0.1 eV, so beside a steep edge they take in its tail.", "The rest of the states lies in shells that aren't named, such as most elements' outer s, or in no orbital, as between the atoms. Most metals' empty p shells aren't projected on, so their neighbours' counts and shares take in part of that weight."], "structure": {"cell": {"a": 3.103, "c": 3.322}, "sites": [["Nb", "1a", 0, 0, 0], ["B", "2d", "1/3", "2/3", 0.5]], "relaxed_in": "r²SCAN", "starting_structure": "a calculated one from the Materials Project"}, "values": {"filled_shells": {"Nb 4d": {"electrons_per_atom": 4.1, "centre_eV": -4.56, "lower_mark_eV": -10.0, "upper_mark_eV": -0.8}, "B 2p": {"electrons_per_atom": 2.5, "centre_eV": -6.24, "lower_mark_eV": -10.8, "upper_mark_eV": -3.3}}, "states_at_the_fermi_level_per_eV_per_atom": 0.33, "mean_states_per_eV_per_atom_in_ranges_from_the_fermi_level": {"−1.5 to 0 eV": 0.21, "−0.3 to 0 eV": 0.29, "0 to 0.3 eV": 0.37, "0 to 1.5 eV": 0.42}, "shares_at_the_fermi_level_percent": {"Nb 4d": 73, "B 2p": 23, "the rest": 3}, "states_at_the_fermi_level_per_eV_per_atom_of_its_element": {"Nb 4d": 0.72, "B 2p": 0.12}}, "ground_state": {"method": "r²SCAN", "program": "our DFT code", "energy_above_hull_meV_per_atom": 0, "magnetic_order": "none"}, "notes_on_the_results": {"notes": ["Within 1.5 eV of the Fermi level the density of states, per eV and atom and averaged over about 0.1 eV, is highest (0.46) at +0.50 eV. Within 1.5 eV of the Fermi level it is lowest (0.12) at the lower end of that range."]}, "run_times": {"this_property": ["Our DFT code, r²SCAN single point with density of states (3 atoms, 1,859 k-points, 11,520-point k-mesh for the density of states): 5 s on 4 vCPUs (AMD EPYC)."]}}